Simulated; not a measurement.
{"formula": "Na2LiAsS4", "space_group": "I-42m", "property": "band gap", "method": {"name": "HSE06, without phonons or spin–orbit coupling, but for the values that name the coupling", "program": "dft", "known_error": "In our tests on 150 semiconductors to which it gave 1 to 4 eV, HSE06 missed the measured gap by 0.3 eV on average, and was up to about 1 eV too narrow in ionic ones."}, "notes": ["Coordinates of k are in the reciprocal axes of the conventional cell."], "structure": {"cell": {"a": 7.165, "c": 6.398}, "sites": [["Na", "4c", 0, 0.5, 0], ["Li", "2a", 0, 0, 0], ["As", "2b", 0, 0, 0.5], ["S", "8i", 0.1711, 0.1711, 0.2941]], "relaxed_in": "r²SCAN", "starting_structure": "a calculated one, made by putting other elements into a structure from the Materials Project or the Crystallography Open Database and relaxing it with the learned potential PET-OMat"}, "values": {"band_gap_eV": 2.72, "gap_type": "direct", "valence_top_at": "zone-boundary point k = (1, 0, 0)", "conduction_bottom_at": "zone-boundary point k = (1, 0, 0)", "least_direct_gap_eV": 2.72, "band_gap_with_spin_orbit_eV": 2.7}, "ground_state": {"method": "r²SCAN", "program": "dft", "energy_above_hull_meV_per_atom": 23, "band_gap_eV": 1.98, "magnetic_order": "none"}, "notes_on_the_results": {"notes": ["The gap with spin–orbit coupling is HSE06's, less the 0.02 eV that the coupling takes from the gap in r²SCAN on this structure.", "The remaining notes are on the crystal's structure and ground state.", "The crystal's relaxation began in space group P-42_1c with 16 atoms in the primitive cell, and ended within 0.03 Å of the higher symmetry of space group I-42m."]}, "run_times": {"this_property": ["HSE06 single point (8 atoms, 4×4×4 k-mesh): 9 s on 16 vCPUs (Intel Xeon).", "r²SCAN+SOC single point with band energies (8 atoms, 4×4×4 k-mesh, with a search for the band edges over many further k-points): 12 s on 16 vCPUs (Intel Xeon).", "Together these used 5.6 vCPU-minutes.", "Of these, the runs added for a study of the band edges with spin–orbit coupling (methods run: r²SCAN+SOC) used 3.2 vCPU-minutes.", "A calculation may also rest on runs that weren't added for it."]}}